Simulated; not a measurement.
{"material": "amorphous Si₅₂Al₃₅Y₁₃ oxynitride with 15% N", "family": "silicate glasses and oxynitrides", "design": {"base": "Si", "second": "Y", "second_percent": 13, "third": "Al", "third_percent": 35, "fourth": null, "fourth_percent": 0, "nitrogen": 15}, "nominal_atomic_percent": {"Al": 13.27, "N": 9.31, "O": 52.77, "Si": 19.72, "Y": 4.93}, "method": "The learned potential PET-MAD-S 1.6 cooled 6 melts of about 102 atoms (starting temperature 3800 to 4300 K) at 83 to 94 K/ps, with its pressure corrected to DFT's, to 45% of their starting temperature, and then to 300 K in a few ps. r²SCAN+rVV10 then relaxed each glass's atoms and volume at 0 K. Springs kept the hot anions from pairing. So fast a quench leaves more disorder than a real glass has, and the composition may really crystallise or unmix. VASP then calculated the cells in r²SCAN+rVV10 at one k-point, without spin. A cell counts as relaxed if no force is over 0.15 eV/Å. A learned potential proposes how the ions follow a strain or a field, and directions in which it slides are pinned. That can leave one cell's modulus a fifth too high. The moduli are Voigt's averages, an upper bound. Neighbours are counted within 1.32 times the cation's usual distance to its three nearest anions, and their means are over the cations. The mean bond length averages each kind of bond's median. The formation energy is from the elements' crystals and molecules, whose runs had their own cutoff and k-meshes, with no correction. The electrons' responses are plain r²SCAN's. The spectrum is of independent electrons on a finer mesh, with the empty bands raised by HSE06's shift. Tauc's line is fitted where α is 30,000 to 200,000 per cm, and no gap is given where it ends well below the cells' lowest transitions. The index is at 633 nm, from ε∞ in a finite field, with that spectrum's dispersion.", "check_against_measurements": {"summary": "Against measurements on dense films and bulk glasses of oxides and oxynitrides, this method's mean error, and its root-mean-square error in a change, were: density 1% low and 5% (45 cases); Young's modulus 18% low and 21% (29 cases); index 1% high and 3% (34 cases); dielectric constant κ 3% low and 37% (76 cases); Tauc gap 13% low and 23% (31 cases, and 1 with no value). Over amorphous materials of all sorts, they were 1% high and 2% for 50 bond lengths, and 1% high and 13% for 53 coordination numbers. No formation energy or thermal conductivity was compared.", "properties": {"density": {"bar": "met", "least_change_taken_as_resolved": "12%"}, "Young's modulus": {"bar": "missed, with an error in a change of 21% (23% among films), against a bar of 11% and 64% for predicting no change", "least_change_taken_as_resolved": "26%"}, "refractive index": {"bar": "missed, with an error in a change of 4.1% among films, against a bar of 3.5% and 19% for predicting no change", "least_change_taken_as_resolved": "7%"}, "dielectric constant κ": {"bar": "missed, with an error in a change of 37% (45% among films), against a bar of 15% and 90% for predicting no change", "least_change_taken_as_resolved": "57%"}, "Tauc gap": {"bar": "missed, with an error in a change of 23%, against a bar of 9% and 39% for predicting no change", "least_change_taken_as_resolved": "26%"}, "mean bond length": {"bar": "missed, with an error in a change of 2.7% among films, against a bar of 2% and 22% for predicting no change", "least_change_taken_as_resolved": "4%"}, "mean coordination number": {"bar": "missed, with an error in a change of 13% (15% among films), against a bar of 10% and 69% for predicting no change", "least_change_taken_as_resolved": "17%"}}}, "density_g_per_cm3": {"mean": 3.129, "standard_error": 0.018, "cells": 6}, "youngs_modulus_gpa": {"mean": 112.323, "standard_error": 4.83, "cells": 6}, "refractive_index": {"mean": 1.706, "standard_error": 0.004, "cells": 4}, "static_dielectric_constant": {"mean": 8.0, "standard_error": 0.26, "cells": 4}, "tauc_gap_ev": {"mean": 5.498, "standard_error": 0.144, "cells": 4}, "mean_coordination": {"mean": 4.433, "standard_error": 0.036, "cells": 6}, "mean_bond_length_angstrom": {"mean": 1.834, "standard_error": 0.004, "cells": 6}, "formation_energy_ev_per_atom": {"mean": -2.839, "standard_error": 0.009, "cells": 6}, "reuss_lower_bound_on_youngs_modulus_gpa": 92.844, "neighbours": {"Al": {"N": {"number": 0.654, "median_distance_angstrom": 1.861}, "O": {"number": 3.741, "median_distance_angstrom": 1.798}}, "N": {"Al": {"number": 0.93, "median_distance_angstrom": 1.861}, "Si": {"number": 1.895, "median_distance_angstrom": 1.708}, "Y": {"number": 0.456, "median_distance_angstrom": 2.455}}, "O": {"Al": {"number": 0.944, "median_distance_angstrom": 1.798}, "Si": {"number": 1.159, "median_distance_angstrom": 1.634}, "Y": {"number": 0.505, "median_distance_angstrom": 2.338}}, "Si": {"N": {"number": 0.9, "median_distance_angstrom": 1.708}, "O": {"number": 3.1, "median_distance_angstrom": 1.634}}, "Y": {"N": {"number": 0.867, "median_distance_angstrom": 2.455}, "O": {"number": 5.4, "median_distance_angstrom": 2.338}}}, "spectrum": {"note": "Near and below the gap it includes the defect states that so fast a quench leaves.", "photon_energy_ev": [4.5, 5.0, 5.5, 6.0, 6.5, 7.0, 7.5, 8.0, 8.5], "epsilon_2": [0.001, 0.006, 0.038, 0.121, 0.246, 0.432, 0.837, 1.193, 1.613]}, "notes_on_the_results": {"remarks": ["HSE06's highest filled and lowest empty levels at Γ, which may be a defect's, lie 5.03, 4.69, 4.55, 4.82 eV apart in the cells. It puts the six levels on each side of the gap 1.06 eV further apart, on average, than r²SCAN does.", "Tauc's line is fitted to the cells' mean r²SCAN spectrum of independent electrons, raised by that much, where α is 30,000 to 200,000 cm⁻¹. α first reaches 10,000 cm⁻¹ at 5.70 eV and 100,000 cm⁻¹ at 7.25 eV.", "The cells' own indices are 1.717, 1.695, 1.706, 1.706, and those cells' mean density is 3.145 g/cm³."]}, "run_times": ["melt and quench on the learned potential PET-MAD-S 1.6 (with VASP's single points, to correct its pressure), 6 runs (100 to 103 atoms): 6,381 to 6,758 s each on 4 vCPUs (AMD EPYC).", "r²SCAN+rVV10 relaxation in VASP, 6 runs (100 to 103 atoms): 355 to 1,096 s each on 16 vCPUs (AMD EPYC).", "r²SCAN response to a field in VASP, 4 runs (100 to 103 atoms): 584 to 1,401 s each on 16 vCPUs (AMD EPYC, Intel Xeon).", "r²SCAN+rVV10 force constants in VASP, 4 runs (100 to 103 atoms): 344 to 626 s each on 16 vCPUs (AMD EPYC, Intel Xeon).", "r²SCAN+rVV10 elastic constants in VASP, 6 runs (100 to 103 atoms): 614 to 888 s each on 16 vCPUs (AMD EPYC, Intel Xeon).", "HSE06 levels in VASP, 4 runs (100 to 103 atoms): 163 to 187 s each on 16 vCPUs (AMD EPYC).", "r²SCAN optical spectrum in VASP, 4 runs (100 to 103 atoms): 321 to 835 s each on 16 vCPUs (AMD EPYC, Intel Xeon)."]}